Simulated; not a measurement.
{"material": "amorphous SiO₂/largely crystalline HfO₂ with an oxide layer of 75% Tl and 25% Al", "family": "dipole layers between amorphous silica and largely crystalline hafnia", "design": {"dopant": "Al", "codopant": "Tl", "share": 75}, "added_cations_1e14_per_cm2": {"Al": 1.81, "Tl": 5.44}, "method": "Learned potentials made this structure. NEP89 quenched the two films, and PET-MAD relaxed them, and then, with every mass set to 25 u, melted the middle of the stack at 5000 K, held it at 3200 K for 4.5 ps, cooled it to 1400 K in 9 ps and then to 100 K, and relaxed it. r²SCAN at 500 eV (PAW, Γ point, dipole correction) then relaxed it for up to 12 steps, towards 0.12 eV/Å. Atoms tagged 0 stayed where the potentials put them, and those tagged 2 moved as one body. The undoped stacks' and crystalline oxides' values were calculated beforehand in the DFT code, with the same PAW files. A threshold shift is the vacuum step of a blank, which is the same stack with a layer of HfO₂, less this stack's.", "check_against_measurements": "This method missed its check: for six elements, differences between mean shifts were 0.32 V off, where 0.25 was allowed and predicting no change gives 0.44. That supports a large change's direction, and not its size. The other quantities are unchecked. Measured with Al alone, in other stacks: +40 mV for each 10¹⁴/cm² (Suarez-Segovia et al., IEEE Electron Device Letters), and +0.12 V for 0.56 nm of its oxide (Zheng et al., IEEE Transactions on Electron Devices, 2022). No measured shift was compared for Tl.", "limits": "There is no silicon channel, gate metal or fixed charge, and the layer was put at the interface by hand. The potentials have no explicit long-range electrostatics. PET-MAD's energies favour large dipoles more than r²SCAN's do, so it probably exaggerates differences between layers. The slab's free faces can set its gap. The melt's height is fixed by an assumed volume for each oxide, which the added thickness mostly repeats.", "note": "This is one small glass. Its step scatters from glass to glass by 0.6 to 1.2 V, depending on the layer, so only the mean of many is a prediction. A state's shares are as the DFT code divides it among the atoms, and another division would give other shares.", "zero_of_the_shifts": "The blank only adds HfO₂ to HfO₂, which should shift nothing, yet its vacuum step lies 0.26 ± 0.05 V from that of the stack with no layer, for an unknown cause. So the zero of these shifts is unsure by about that much, and those from the blank were mostly more negative than the measured ones.", "threshold_shift_of_all_cells_V": {"mean": -1.077, "standard_error": 0.091, "cells": 123, "mean_from_the_stack_with_no_layer": -0.815}, "r2SCAN": {"vacuum_step_hafnia_less_silica_eV": 0.269, "slab_gap_eV": 3.121, "highest_filled_state_shares": {"Si": 0.01, "O": 0.58, "Hf": 0.03, "Tl": 0.38, "Al": 0.0}, "lowest_empty_state_shares": {"Si": 0.01, "O": 0.33, "Hf": 0.03, "Tl": 0.62, "Al": 0.0}, "threshold_shift_V": -1.797, "largest_force_left_eV_per_angstrom": 0.112, "dopants": {"Al": {"effective_coordination_number": 4.45, "oxygen_bond_angstrom": 1.804, "share_of_its_oxygens_on_Si": 0.11, "share_of_its_oxygens_on_Hf": 0.89}, "Tl": {"effective_coordination_number": 3.71, "oxygen_bond_angstrom": 2.7, "share_of_its_oxygens_on_Si": 0.53, "share_of_its_oxygens_on_Hf": 0.63}}, "Si_O_Si_bridges": 45, "oxygens_on_one_Si": 6, "O_O_bonds": 0}, "structure_from_the_learned_potentials": {"cell_angstrom": [10.5, 10.5, 29.0], "elements": "Si O O O O O O O O O Si O Si O O Si Si Si O O O O Si O O O O O Si O O Si O O O Si Si O O O O O O O O Si O Si O O Si Si Si O Si Si Si Si O O Si O O Si O O O Si O O Si O O O Hf Hf Hf O O Hf Hf O O O O Hf O O O Hf O O Hf O O O Hf O O Hf Hf Hf O Hf O O O O Hf O Hf O O O Hf Hf O O O O Hf O Hf O Hf O O O O Hf O O O O O O O Hf O O O O Hf Hf Tl Al Al Tl O Tl O O Tl O Tl Tl O O", "tags": "10111111100010110000100100100100111111000100100010111111100011001100011121121111111122221112121212122121122122222111212221212212122211211121122211111111111111", "positions_angstrom": [[3.91, 5.066, 11.609], [1.604, 3.578, 8.613], [8.938, 1.539, 9.791], [3.553, 1.704, 9.626], [7.667, 5.826, 12.127], [7.945, 9.651, 9.732], [7.425, 0.62, 11.81], [4.007, 6.341, 10.631], [5.331, 10.26, 10.635], [5.848, 6.997, 8.976], [1.526, 3.075, 7.08], [8.261, 9.441, 5.349], [8.357, 1.878, 11.283], [1.726, 1.472, 7.015], [9.53, 7.759, 11.892], [0.468, 8.463, 11.59], [8.939, 3.014, 5.995], [4.393, 4.19, 7.022], [9.164, 0.213, 7.472], [5.529, 4.785, 5.964], [2.824, 1.4, 15.595], [5.599, 0.946, 6.178], [9.341, 0.075, 5.854], [1.517, 7.767, 12.584], [7.541, 5.536, 7.533], [2.897, 3.779, 6.417], [1.899, 3.738, 14.711], [0.413, 10.182, 5.593], [8.28, 0.438, 8.793], [3.194, 5.683, 12.916], [4.138, 5.215, 8.255], [7.196, 8.347, 5.981], [1.283, 1.946, 10.844], [6.978, 8.367, 11.661], [0.396, 10.079, 11.83], [0.588, 1.174, 12.096], [2.082, 8.695, 9.126], [5.372, 4.481, 11.924], [1.435, 9.415, 7.833], [3.192, 10.084, 5.944], [8.231, 4.339, 5.292], [9.628, 1.889, 12.291], [5.116, 2.912, 7.718], [6.744, 0.899, 8.507], [8.296, 6.817, 9.793], [7.1, 5.345, 5.974], [7.702, 2.66, 7.019], [7.386, 6.855, 8.477], [2.838, 9.752, 10.107], [7.171, 6.848, 5.294], [2.346, 2.796, 9.945], [4.297, 6.576, 9.076], [1.539, 2.173, 14.971], [7.605, 3.291, 11.27], [4.097, 0.157, 9.644], [8.104, 7.183, 11.366], [6.872, 9.833, 10.956], [1.708, 10.411, 6.576], [7.702, 8.119, 7.511], [9.097, 1.572, 5.203], [6.944, 4.337, 12.373], [1.89, 6.556, 14.872], [4.488, 10.1, 8.173], [6.295, 1.896, 7.316], [0.883, 8.123, 10.051], [1.303, 1.414, 13.519], [5.653, 8.899, 5.999], [4.717, 10.113, 6.564], [10.487, 3.394, 6.506], [2.955, 3.945, 10.908], [2.671, 7.127, 13.567], [3.158, 7.611, 8.573], [4.624, 5.976, 23.796], [3.785, 7.931, 18.199], [2.735, 5.044, 16.085], [6.063, 9.479, 22.27], [0.147, 2.351, 18.043], [3.647, 5.645, 19.342], [1.139, 5.99, 20.112], [7.59, 0.641, 19.622], [2.352, 7.814, 19.663], [1.385, 5.055, 17.555], [6.793, 2.489, 20.006], [6.324, 5.998, 20.109], [2.183, 5.978, 23.745], [0.813, 2.478, 22.264], [9.875, 9.477, 23.796], [4.948, 0.728, 21.978], [2.214, 2.622, 18.108], [2.505, 4.028, 19.69], [8.823, 9.306, 19.438], [10.197, 7.728, 21.982], [4.971, 9.496, 18.598], [4.949, 7.727, 21.983], [6.761, 10.471, 17.848], [10.199, 4.228, 21.98], [7.912, 8.958, 16.965], [2.183, 2.478, 23.738], [6.34, 7.843, 18.094], [8.729, 4.226, 23.373], [6.066, 2.477, 22.275], [7.644, 4.315, 19.565], [9.875, 5.977, 23.796], [7.709, 7.574, 19.709], [1.008, 9.399, 20.2], [4.948, 4.226, 21.982], [2.224, 0.725, 21.783], [9.425, 4.079, 18.407], [0.814, 5.978, 22.27], [2.183, 9.481, 23.743], [3.476, 4.225, 23.371], [7.434, 2.48, 23.752], [7.476, 4.223, 21.789], [6.29, 9.449, 20.179], [5.128, 6.099, 18.088], [10.323, 6.035, 18.5], [7.476, 0.733, 21.789], [0.908, 2.548, 20.127], [7.475, 7.727, 21.788], [4.624, 9.477, 23.794], [3.477, 0.726, 23.368], [9.082, 1.4, 18.696], [6.063, 5.976, 22.272], [6.651, 4.756, 17.899], [3.478, 7.726, 23.372], [7.433, 9.481, 23.743], [3.534, 9.614, 20.016], [2.226, 4.229, 21.784], [1.047, 0.444, 18.271], [8.728, 7.727, 23.372], [9.877, 2.476, 23.793], [10.197, 0.727, 21.978], [8.756, 7.157, 17.759], [0.849, 7.889, 18.263], [4.624, 2.475, 23.797], [3.641, 2.53, 20.175], [0.244, 2.15, 15.974], [2.521, 0.899, 19.676], [7.434, 5.978, 23.745], [7.163, 9.118, 15.213], [8.916, 5.993, 20.033], [2.226, 7.727, 21.788], [0.813, 9.478, 22.268], [8.729, 0.727, 23.373], [0.236, 4.981, 13.291], [10.474, 9.533, 18.634], [3.538, 2.092, 17.055], [1.506, 9.241, 15.918], [4.035, 0.697, 18.013], [8.164, 1.114, 14.909], [9.716, 9.667, 16.924], [4.369, 6.206, 16.273], [8.12, 4.813, 15.816], [7.175, 3.789, 13.829], [5.96, 7.033, 14.438], [4.706, 10.412, 14.022], [3.848, 8.172, 13.803], [4.084, 3.69, 16.718]]}, "structure_after_r2SCAN": {"cell_angstrom": [10.5, 10.5, 29.0], "elements": "Si O O O O O O O O O Si O Si O O Si Si Si O O O O Si O O O O O Si O O Si O O O Si Si O O O O O O O O Si O Si O O Si Si Si O Si Si Si Si O O Si O O Si O O O Si O O Si O O O Hf Hf Hf O O Hf Hf O O O O Hf O O O Hf O O Hf O O O Hf O O Hf Hf Hf O Hf O O O O Hf O Hf O O O Hf Hf O O O O Hf O Hf O Hf O O O O Hf O O O O O O O Hf O O O O Hf Hf Tl Al Al Tl O Tl O O Tl O Tl Tl O O", "tags": "10111111100010110000100100100100111111000100100010111111100011001100011121121111111122221112121212122121122122222111212221212212122211211121122211111111111111", "positions_angstrom": [[3.885, 5.041, 11.642], [1.604, 3.578, 8.613], [8.917, 1.564, 9.767], [3.534, 1.693, 9.606], [7.607, 5.826, 12.093], [7.945, 9.651, 9.723], [7.398, 0.639, 11.773], [4.057, 6.301, 10.652], [5.319, 10.244, 10.62], [5.848, 6.997, 8.976], [1.526, 3.075, 7.08], [8.261, 9.441, 5.349], [8.301, 1.911, 11.249], [1.726, 1.472, 7.015], [9.507, 7.752, 11.9], [0.434, 8.484, 11.595], [8.939, 3.014, 5.995], [4.393, 4.19, 7.022], [9.164, 0.213, 7.472], [5.529, 4.785, 5.964], [2.589, 1.342, 15.635], [5.599, 0.946, 6.178], [9.341, 0.075, 5.854], [1.508, 7.852, 12.602], [7.541, 5.536, 7.533], [2.897, 3.779, 6.417], [1.759, 3.73, 14.705], [0.413, 10.182, 5.593], [8.28, 0.438, 8.793], [3.07, 5.663, 12.882], [4.138, 5.215, 8.255], [7.196, 8.347, 5.981], [1.265, 1.943, 10.842], [6.962, 8.372, 11.643], [0.306, 10.103, 11.781], [0.51, 1.194, 12.077], [2.066, 8.69, 9.14], [5.322, 4.451, 12.062], [1.435, 9.415, 7.833], [3.192, 10.084, 5.944], [8.231, 4.339, 5.292], [9.574, 1.954, 12.242], [5.116, 2.912, 7.718], [6.744, 0.899, 8.507], [8.298, 6.821, 9.788], [7.1, 5.345, 5.974], [7.702, 2.66, 7.019], [7.386, 6.855, 8.477], [2.822, 9.753, 10.106], [7.171, 6.848, 5.294], [2.334, 2.783, 9.949], [4.3, 6.564, 9.098], [1.38, 2.174, 14.972], [7.511, 3.305, 11.189], [4.084, 0.152, 9.645], [8.081, 7.184, 11.364], [6.862, 9.837, 10.943], [1.708, 10.411, 6.576], [7.702, 8.119, 7.511], [9.097, 1.572, 5.203], [6.931, 4.321, 12.367], [1.798, 6.532, 14.852], [4.488, 10.1, 8.173], [6.295, 1.896, 7.316], [0.861, 8.122, 10.058], [1.167, 1.409, 13.524], [5.653, 8.899, 5.999], [4.717, 10.113, 6.564], [10.487, 3.394, 6.506], [2.971, 3.923, 10.895], [2.613, 7.109, 13.573], [3.15, 7.598, 8.612], [4.487, 6.071, 23.812], [3.665, 7.973, 18.289], [2.611, 5.026, 16.101], [5.926, 9.574, 22.285], [0.022, 2.465, 18.06], [3.572, 5.595, 19.32], [1.034, 6.1, 20.108], [7.459, 0.743, 19.614], [2.18, 7.935, 19.696], [1.207, 5.083, 17.54], [6.672, 2.585, 20.013], [6.202, 6.106, 20.117], [2.045, 6.073, 23.761], [0.675, 2.574, 22.28], [9.738, 9.573, 23.812], [4.811, 0.824, 21.994], [2.107, 2.699, 18.105], [2.394, 4.067, 19.734], [8.696, 9.402, 19.428], [10.06, 7.824, 21.997], [4.835, 9.571, 18.645], [4.812, 7.822, 21.999], [6.616, 10.562, 17.851], [10.061, 4.324, 21.996], [7.749, 9.02, 16.963], [2.045, 2.574, 23.753], [6.221, 7.949, 18.124], [8.592, 4.322, 23.389], [5.929, 2.573, 22.29], [7.506, 4.409, 19.581], [9.738, 6.073, 23.812], [7.594, 7.676, 19.743], [0.874, 9.525, 20.193], [4.811, 4.322, 21.998], [2.087, 0.821, 21.798], [9.277, 4.169, 18.45], [0.676, 6.074, 22.286], [2.045, 9.577, 23.759], [3.339, 4.321, 23.386], [7.296, 2.576, 23.768], [7.339, 4.319, 21.805], [6.17, 9.552, 20.197], [5.016, 6.206, 18.143], [10.198, 6.121, 18.516], [7.339, 0.829, 21.805], [0.764, 2.627, 20.121], [7.338, 7.823, 21.804], [4.486, 9.572, 23.809], [3.339, 0.822, 23.384], [8.931, 1.496, 18.638], [5.926, 6.072, 22.288], [6.515, 4.83, 17.912], [3.34, 7.822, 23.387], [7.296, 9.577, 23.759], [3.406, 9.696, 20.061], [2.089, 4.325, 21.8], [0.892, 0.542, 18.258], [8.59, 7.823, 23.388], [9.74, 2.572, 23.809], [10.06, 0.823, 21.994], [8.623, 7.227, 17.744], [0.701, 7.99, 18.273], [4.487, 2.571, 23.812], [3.509, 2.564, 20.204], [0.061, 2.212, 15.958], [2.366, 0.954, 19.689], [7.296, 6.074, 23.761], [6.888, 9.034, 15.25], [8.801, 6.103, 20.051], [2.088, 7.823, 21.803], [0.676, 9.573, 22.284], [8.592, 0.823, 23.388], [0.145, 4.964, 13.284], [10.323, 9.632, 18.6], [3.373, 2.084, 17.023], [1.362, 9.279, 15.89], [3.87, 0.73, 18.024], [8.103, 1.445, 15.152], [9.558, 9.735, 16.889], [4.216, 6.213, 16.342], [8.037, 4.945, 15.891], [7.319, 3.751, 13.78], [5.84, 6.881, 14.529], [4.877, 10.279, 14.15], [3.858, 8.064, 13.831], [3.954, 3.617, 16.526]]}, "run_times": ["melt and quench of 2 cells with the learned potential PET-MAD, 64 runs (158 atoms): 2,006 to 5,754 s each on 4 vCPUs (AMD EPYC, Intel Xeon).", "r²SCAN relaxation, 123 runs (158 atoms): 98 to 1,261 s each on 16 vCPUs (AMD EPYC, Intel Xeon).", "HSE06 single point, 4 runs (158 atoms): 378 to 661 s each on 16 vCPUs (AMD EPYC, Intel Xeon)."]}